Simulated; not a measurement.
{"formula": "MnC4N6", "space_group": "P4_2/mnm", "property": "magnetic ordering temperature, exchange couplings and magnons", "method": {"name": "r²SCAN fit to collinear orders' energies, with a classical Monte Carlo", "program": "The DFT code and UppASD 6.0.2", "known_error": "On insulators in our tests, it came within a quarter of the measured ordering temperature for 8 of 17, and was mostly too high."}, "notes": ["The couplings are from the energies of collinear orders, with the relaxed crystal held. 12 runs were made, in cells of up to 44 atoms. The k-meshes have 16 to 36 points.", "The magnons are from linear spin-wave theory without anisotropy.", "The Curie–Weiss temperature is much rougher than an ordering temperature, and can have the wrong sign where couplings compete.", "A coupling's neighbours are the number of such pairs that an atom of its first site has, on average.", "With the same couplings, quantum spins S would have mean-field and Curie–Weiss temperatures (S + 1)/S times as large as these classical ones.", "For Cr, Mn, Fe and Ni, r²SCAN's couplings are about 1.2 to 2.2 times too strong (judging by Alaei et al., arXiv:2504.15764). Classical spins order too low, which partly hides that in the temperature.", "The remaining notes are on the crystal's structure and ground state.", "r²SCAN can choose the wrong magnetic order, or give one to a crystal that really has none."], "caution": "The crystal's structure or ground state is in some doubt; see the notes after the results.", "values": {"neel_temperature_K": 35, "mean_field_temperature_K": 48, "curie_weiss_temperature_K": -60, "model_keeps_the_order": true, "magnon_bandwidth_meV": 5.6, "fastest_magnon_speed_km_per_s": 2.9, "slowest_magnon_speed_km_per_s": 2.3, "mean_spins_with_what_they_induce_μB": {"Mn": 5.0}, "chief_couplings": [{"pair": "Mn–Mn", "distance_Å": 6.2, "neighbours": 8, "spins": "opposed", "J_meV": -1.74}, {"pair": "Mn–Mn", "distance_Å": 7.54, "neighbours": 2, "spins": "parallel", "J_meV": -0.82}]}, "structure": {"cell": {"a": 6.953, "c": 7.541}, "sites": [["Mn", "2a", 0, 0, 0], ["C", "8j", 0.302, 0.302, 0.1504], ["N", "4f", 0.2372, 0.2372, 0], ["N", "8j", 0.3494, 0.3494, 0.2918]], "relaxed_in": "r²SCAN", "starting_structure": "a calculated one from the Materials Cloud three-dimensional crystals database, as copied in the data set Massive Atomic Diversity"}, "ground_state": {"method": "r²SCAN", "program": "dft", "energy_above_hull_meV_per_atom": 301, "magnetic_order": "antiferromagnetic"}, "notes_on_the_results": {"notes": ["They are fitted to E = −Σ J e·e over pairs of unit vectors, so a positive J favours parallel spins. There are 3 couplings, out to 7.5 Å, which take in those of longer bonds. Of the couplings, 1 is too small to tell from none, and taken as none. The fit misses the energies by 0.05 meV per spin, where those energies span 14 meV per spin.", "All of one atom's couplings add up to: Mn +12.3 meV. In such a sum each counts as positive where it favours this order. In the model, parallel spins lie 14 meV per spin above this order, with the structure held.", "In the model this order is stable against every small turn, so no spiral, canting or other order lies lower.", "The remaining notes are on the crystal's structure and ground state.", "Without a U, the gap in r²SCAN of a compound with moments on an open d shell can be several times too narrow."]}, "run_times": {"this_property": ["r²SCAN single point, 2 runs (22 atoms, 36 k-points, spin-polarised): 15 to 17 s each on 4 vCPUs (AMD EPYC).", "r²SCAN single point, 10 runs (44 atoms, spin-polarised): from 11 s to 15 s (both of those: 16 k-points) on 16 vCPUs (AMD EPYC), summing to 2.0 min.", "UppASD, classical Heisenberg Monte Carlo temperature scan with the model's ground state and spin waves (2 spins and 10 couplings per cell, supercells of some thousands of spins): 17 s on 16 vCPUs (Intel Xeon).", "Together these used 39 vCPU-minutes."]}}